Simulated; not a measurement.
{"formula": "Be(NH3)2F2", "space_group": "P2_1/c", "property": "refractive index and optical absorption", "method": {"name": "r²SCAN+rVV10 by independent particles, moved to HSE06's gap, without excitons, local fields, phonons or spin–orbit coupling", "program": "dft", "known_error": "In our tests on three crystals of molecules or rare-gas atoms the refractive index was 6 to 9% too high, partly because their relaxed cells are denser than the measured ones."}, "notes": ["The onsets rest on HSE06's gap, which is too narrow in such crystals, and leave out excitons, which lower a real edge and so take back much of that error, or reverse it. In our two tests, that gap lay 0.3 and 0.4 eV above the measured edge of absorption.", "The remaining notes are on the crystal's structure and ground state.", "In a crystal of molecules, the gap in r²SCAN+rVV10 was typically 35 to 45% narrower than by G₀W₀ in our tests."], "values": {"refractive_index_at_long_wavelengths": 1.45, "electronic_permittivity": 2.1, "refractive_index_at_589_nm": 1.46, "refractive_index_at_589_nm_by_polarisation": {"along b": 1.45, "at 13° from a": 1.45, "at 14° from c": 1.47}, "birefringence_at_long_wavelengths": 0.018, "birefringence_at_589_nm": 0.018, "abbe_number": 100, "onset_of_direct_absorption_at_1_per_μm_eV": 8.21, "onset_above_band_gap_eV": 0.06, "onset_of_direct_absorption_at_10_per_μm_eV": 9.26, "direct_absorption_at_589_nm_per_μm": 0, "efficiency_of_an_ideal_solar_cell_0.5_μm_thick_by_direct_absorption_percent": 0.0}, "structure": {"cell": {"a": 4.783, "b": 6.612, "c": 10.287, "beta": 91.56}, "sites": [["Be", "4e", 0.145, 0.1357, 0.1822], ["N", "4e", 0.2756, 0.148, 0.6075], ["N", "4e", 0.3008, 0.5805, 0.6214], ["H", "4e", 0.1553, 0.0296, 0.6363], ["H", "4e", 0.2417, 0.7012, 0.6757], ["H", "4e", 0.2504, 0.6128, 0.5263], ["H", "4e", 0.2574, 0.1525, 0.5081], ["H", "4e", 0.4784, 0.1132, 0.6304], ["H", "4e", 0.5134, 0.5718, 0.6304], ["F", "4e", 0.1715, 0.6335, 0.3469], ["F", "4e", 0.2006, 0.1389, 0.3296]], "relaxed_in": "r²SCAN+rVV10", "starting_structure": "a calculated one from the Materials Project"}, "ground_state": {"method": "r²SCAN+rVV10", "program": "dft", "energy_above_hull_meV_per_atom": 0, "magnetic_order": "none"}, "notes_on_the_results": {"notes": ["Every transition is moved up by 1.37 eV, which makes the least direct gap 8.15 eV, as in HSE06. That is also its band gap.", "The transition across r²SCAN+rVV10's least direct gap, at Γ, is allowed: its Kane energy 2|p|²/m is 2.26 eV, as a mean over polarisations. That is summed over the 2 transitions within about 0.03 eV of the lowest.", "Some polarisation reaches 1 per μm at 8.17 eV, and at 9.05 eV all of them do, a spread of 0.87 eV. The first polarisation lies along b and the last at 39° from c, 90° apart.", "Up to 15 eV, the mean ε₂, smoothed by 0.1 eV, has a peak of 1.5 at 12.8 eV."]}, "run_times": {"this_property": ["HSE06 single point with band energies (44 atoms, 16 k-points, bands at 4 k-points): 40 s on 16 vCPUs (Intel Xeon).", "r²SCAN+rVV10 single point with independent-particle optics (44 atoms, 48 k-points, 24-point k-mesh for the optics, 165 bands, k·p interpolation between the k-points): 29 s on 16 vCPUs (AMD EPYC).", "r²SCAN+rVV10 single point with independent-particle optics (44 atoms, 48 k-points, 1 k-point for the optics, 73 empty bands): 16 s on 16 vCPUs (AMD EPYC).", "Together these used 23 vCPU-minutes."]}}